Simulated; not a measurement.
{"material": "Al0.67Sc0.33N with Ga on 8.33% of the cation sites, stress-free", "series": ["Wurtzites with 4 Ga on cation sites, in a cell of 48 formula units, stress-free: the host changes", "Al0.67Sc0.33N with 4 X on cation sites, in a cell of 48 formula units, stress-free: the element X changes", "Al0.67Sc0.33N with n Ga on cation sites, in a cell of 48 formula units, stress-free: the number n changes"], "method": "Plane-wave PAW DFT in our DFT code, with static nuclei, in a neutral periodic cell of 48 formula units, Al28Sc16Ga4N48. Structures were searched with the learned potential PET-MAD, which also proposed the steps, and relaxed on r²SCAN+rVV10's forces at the k-point (¼, ¼, ¼). Values in r²SCAN, PBEsol and LDA are each relaxed again in that functional, on its own lattice, and HSE06's are single points on the r²SCAN+rVV10 structures. Energies, gaps and charges are taken on four k-points that include Γ, after a search for lower electronic states, which also tries spin in the main method, and in the others if the gap is narrow. A gap is between the last filled and the first empty level there, a defect's included. The smooth cutoff is centred at 570 eV, or 510 eV in HSE06. The cell's size and c/a are free, and it keeps its hexagonal shape. The cations are in one fixed quasi-random arrangement. Coordinations are Hoppe's effective ones, with their weighted bond lengths. The dopants' and vacancies' sites aren't searched again in the reversed state, so it can differ in energy. Uniform reversal is a climbing elastic band on which the columns of atoms along c are held in step. The atoms are otherwise free. A barrier is its top over the starting state. That top wasn't tested for a second unstable direction, so a lower way may lie beside it. The polarisation is half the charge that a reversal moves along c, by Berry phases. Those phases, and the images' and the reversed state's energies, are at (¼, ¼, ¼). The steepest slope is the field along c at which the band's own path would run downhill throughout. Nothing is relaxed in a field, so it only estimates the intrinsic coercive field. Real films switch by nuclei and moving walls, at lower fields. The free path holds no atoms, and its barrier depends on the cell's size. It was searched with PET-MAD, on which its way between the saddles rests. The other methods have only the saddle that is highest in the main one.", "known_errors": ["The checks against measurements give mean differences, for r²SCAN+rVV10 unless another method is named. Our marks were set beforehand. A value's is in brackets, and changes between compositions or stresses have to be within 50% of their size, with 80% going the right way.", "The polarisation, against the remanent one of AlScN, AlBN, AlYN, AlGdN, GaScN and ZnMgO films: 7% off on 15 values (mark 10%); the changes are 37% off; 6 of 6 go the right way. This met our marks.", "The steepest slope of a uniform reversal's energy against its polarisation, in stress-free cells, against alloy films' coercive fields: 4.0 times as large on 9 values (mark 50%). This missed our marks. In clamped AlScN it's 6 times. Films switch by nuclei and moving walls.", "That slope's relative changes, against those of coercive fields: the changes are 39% off; 12 of 14 go the right way. This met our marks.", "Barriers have no measured values. Other dopants weren't checked, nor the effects of vacancies.", "VASP's r²SCAN+rVV10 differs by 1% on 6 barriers (of 228 meV per formula unit on average).", "In undoped crystals, on 24 barriers (of 409 meV per formula unit on average), the differences from the RPA are 3% for r²SCAN+rVV10, 4% for r²SCAN, 8% for PBEsol, 4% for LDA and 2% for HSE06.", "The free path is searched twice, the second time harder, and the lower sound one is kept. ", "Our DFT code warns that the Berry phases' mesh is coarse, but 2×2×4 k-points changed 7 polarisations by 0.2% at most.", "Another quasi-random arrangement of the dopants changed 12 uniform barriers by 4% on average, and 19 meV per formula unit at most."], "starting_state": {"r²SCAN+rVV10": {"a_A": 3.266, "c_A": 5.021, "c_over_a": 1.537, "mean_u": 0.3938, "least_and_most_buckling_of_a_column_A": [0.35, 0.63], "volume_per_cation_site_A3": 23.19, "by_element": {"Al": {"coordination": 4.0, "bond_A": 1.907, "bader_charge_e": 2.49}, "Sc": {"coordination": 4.0, "bond_A": 2.074, "bader_charge_e": 1.88}, "Ga": {"coordination": 4.0, "bond_A": 1.959, "bader_charge_e": 1.63}, "N": {"coordination": 3.8, "bond_A": 1.951, "bader_charge_e": -2.22}}}, "gap_eV": {"r²SCAN+rVV10": 3.71, "HSE06": 4.58}}, "uniform_reversal": {"by the layered hexagonal structure": {"motion": "Each buckled layer flattens, and buckles the other way.", "barrier_meV_per_formula_unit": {"r²SCAN+rVV10": 97.6, "r²SCAN": 107.6, "PBEsol": 68.2, "LDA": 61.7, "HSE06": 97.3}, "polarisation_uC_per_cm2": {"r²SCAN+rVV10": 111.6, "r²SCAN": 112.3, "PBEsol": 110.2, "LDA": 110.6}, "steepest_slope_as_a_field_there_and_back_MV_per_cm": {"r²SCAN+rVV10": [13.5, 13.7], "r²SCAN": [14.6, 14.8], "PBEsol": [10.0, 10.2], "LDA": [9.5, 9.7]}, "reversed_state's_energy_meV_per_formula_unit": {"r²SCAN+rVV10": 2.0, "r²SCAN": 2.0, "PBEsol": 2.0, "LDA": 2.2}, "r²SCAN+rVV10": {"anions'_mean_travel_against_the_cations_A": 1.07, "effective_charge_of_an_anion_over_that_travel_e": -3.02, "images": {"charge_switched_uC_per_cm2": [0.0, 7.5, 18.2, 33.4, 54.9, 84.0, 115.3, 141.5, 169.9, 190.8, 205.6, 215.8, 223.1], "energy_meV_per_formula_unit": [0.0, 6.3, 25.1, 54.1, 83.3, 95.5, 94.0, 97.0, 84.4, 55.2, 26.6, 8.3, 2.0], "largest_force_left_eV_per_A": 0.03}}, "top": {"r²SCAN+rVV10": {"a_A": 3.412, "c_A": 4.388, "c_over_a": 1.286, "mean_u": 0.5262, "least_and_most_buckling_of_a_column_A": [-0.13, -0.08], "volume_per_cation_site_A3": 22.12, "by_element": {"Al": {"coordination": 4.3, "bond_A": 1.956, "bader_charge_e": 2.51}, "Sc": {"coordination": 4.7, "bond_A": 2.108, "bader_charge_e": 1.88}, "Ga": {"coordination": 4.1, "bond_A": 1.988, "bader_charge_e": 1.67}, "N": {"coordination": 4.3, "bond_A": 2.001, "bader_charge_e": -2.23}}}, "gap_eV": {"r²SCAN+rVV10": 2.06, "HSE06": 2.89}}}}, "lowest_free_path_found": {"search": "PET-MAD relaxed 10 paths, towards 1 reversed state. The one that was kept, by its r²SCAN+rVV10 top, began as the route by the layered hexagonal structure, taken by single columns. It has 20 high summits in PET-MAD, of which r²SCAN+rVV10 refined 1.", "barrier_meV_per_formula_unit": {"r²SCAN+rVV10": 65.6, "r²SCAN": 63.5, "PBEsol": 62.1, "LDA": 62.5, "HSE06": 62.3}, "r²SCAN+rVV10": {"barrier_eV_per_cell": 3.15, "barrier_over_the_lowest_uniform_one": 0.67, "columns_at_the_top": {"under a fifth of the way": 13, "on their way": 1, "over four fifths of the way": 10}}, "top": {"r²SCAN+rVV10": {"a_A": 3.291, "c_A": 4.991, "c_over_a": 1.517, "mean_u": 0.4875, "least_and_most_buckling_of_a_column_A": [-0.6, 0.61], "volume_per_cation_site_A3": 23.41, "by_element": {"Al": {"coordination": 3.9, "bond_A": 1.901, "bader_charge_e": 2.49}, "Sc": {"coordination": 4.0, "bond_A": 2.085, "bader_charge_e": 1.89}, "Ga": {"coordination": 3.9, "bond_A": 1.947, "bader_charge_e": 1.64}, "N": {"coordination": 3.7, "bond_A": 1.947, "bader_charge_e": -2.22}}}, "gap_eV": {"r²SCAN+rVV10": 3.25, "HSE06": 4.09}}}, "changes": {"from": "AlN with Sc on 33.3% of the cation sites, stress-free", "the barrier to uniform reversal by the layered hexagonal structure, in meV per formula unit": {"r²SCAN+rVV10": 15.8, "r²SCAN": 16.4, "PBEsol": 15.5, "LDA": 15.7, "HSE06": 17.0, "methods_agree_on_the_sign": "yes"}, "the barrier on the lowest free path found, in meV per formula unit": {"r²SCAN+rVV10": 5.6, "r²SCAN": 5.4, "HSE06": 5.4, "methods_agree_on_the_sign": "yes"}, "the polarisation that reverses by the layered hexagonal structure, in μC/cm²": {"r²SCAN+rVV10": 1.1, "r²SCAN": 1.0, "PBEsol": 1.8, "LDA": 2.0, "methods_agree_on_the_sign": "yes"}}, "r²SCAN+rVV10_structure_at_the_top_by_the_layered_hexagonal_structure": {"cell_A": [[10.237, 0.0, 0.0], [0.0, 11.82, 0.0], [0.0, 0.0, 8.777]], "fractional_positions": {"Al": "0.9982 0.0107 0.9635; 0.1609 0.2485 0.9667; 0.9972 0.1623 0.2183; 0.9948 0.0067 0.4682; 0.1584 0.2458 0.4657; 0.9943 0.1676 0.7140; 0.1587 0.9256 0.2188; 0.9918 0.5009 0.4649; 0.9932 0.6697 0.7137; 0.1586 0.9224 0.7120; 0.3291 0.1658 0.2161; 0.5014 0.4125 0.2194; 0.5041 0.2471 0.4617; 0.3343 0.4962 0.9637; 0.5051 0.7450 0.9598; 0.5047 0.9169 0.2190; 0.5083 0.7528 0.4727; 0.5084 0.9151 0.7138; 0.8335 0.2466 0.9637; 0.6716 0.1618 0.2280; 0.6708 0.9978 0.4640; 0.8337 0.2454 0.4692; 0.6711 0.1619 0.7070; 0.8393 0.9233 0.2237; 0.6692 0.4981 0.4717; 0.8336 0.7544 0.4666; 0.6754 0.6712 0.7075; 0.8364 0.9214 0.7080", "Sc": "0.1655 0.4106 0.2225; 0.9983 0.4957 0.9627; 0.1631 0.7572 0.9667; 0.1566 0.7541 0.4673; 0.3328 0.9956 0.9696; 0.5056 0.2484 0.9799; 0.3366 0.9997 0.4670; 0.3306 0.1694 0.7194; 0.5102 0.4133 0.7217; 0.3389 0.6678 0.2186; 0.3349 0.4928 0.4739; 0.3362 0.6707 0.7186; 0.6718 0.9998 0.9708; 0.8267 0.4095 0.2240; 0.8314 0.7576 0.9661; 0.6676 0.6660 0.2266", "Ga": "0.1581 0.4135 0.7095; 0.9971 0.6728 0.2123; 0.8347 0.4134 0.7096; 0.6667 0.5010 0.9635", "N": "0.9983 0.0044 0.2345; 0.1615 0.2340 0.2329; 0.9963 0.1668 0.4830; 0.1497 0.4090 0.4756; 0.9970 0.0054 0.7266; 0.1504 0.2506 0.7298; 0.9971 0.1715 0.9785; 0.1759 0.4095 0.9805; 0.9955 0.5105 0.2342; 0.1602 0.7618 0.2269; 0.9846 0.6616 0.4882; 0.1527 0.9284 0.4792; 0.9971 0.5035 0.7201; 0.1538 0.7595 0.7257; 0.9970 0.6664 0.9680; 0.1515 0.9296 0.9823; 0.3358 0.9993 0.2281; 0.5009 0.2453 0.2343; 0.3322 0.1788 0.4756; 0.5131 0.4070 0.4807; 0.3346 0.9880 0.7266; 0.5148 0.2395 0.7302; 0.3219 0.1712 0.9846; 0.5000 0.4237 0.9846; 0.3431 0.4914 0.2313; 0.5036 0.7614 0.2381; 0.3428 0.6723 0.4798; 0.5150 0.9131 0.4824; 0.3262 0.4926 0.7311; 0.5168 0.7543 0.7251; 0.3437 0.6613 0.9752; 0.5039 0.9017 0.9810; 0.6683 0.9983 0.2365; 0.8353 0.2350 0.2384; 0.6674 0.1627 0.4740; 0.8325 0.4113 0.4787; 0.6717 0.0004 0.7225; 0.8305 0.2447 0.7239; 0.6802 0.1693 0.9906; 0.8230 0.4062 0.9782; 0.6547 0.4931 0.2443; 0.8404 0.7627 0.2373; 0.6710 0.6673 0.4817; 0.8357 0.9204 0.4778; 0.6800 0.5103 0.7193; 0.8332 0.7584 0.7206; 0.6609 0.6629 0.9767; 0.8479 0.9278 0.9843"}}, "run_times": ["one route's r²SCAN+rVV10 relaxations and elastic bands in our DFT code, with starts and steps from PET-MAD (96 atoms): 866 s on 8 vCPUs (AMD EPYC).", "a search for paths with PET-MAD, and its r²SCAN+rVV10 saddles in our DFT code, 2 runs (96 atoms): 2,444 to 4,948 s each on 16 vCPUs (AMD EPYC, Intel Xeon).", "r²SCAN+rVV10 single points in our DFT code, with a search for lower electronic states and Bader charges (96 atoms): 432 s on 16 vCPUs (AMD EPYC).", "the phases, bands and saddle relaxed again in r²SCAN, in our DFT code, with steps from PET-MAD (96 atoms): 643 s on 8 vCPUs (AMD EPYC).", "r²SCAN single points in our DFT code, with a search for lower electronic states (96 atoms): 208 s on 16 vCPUs (AMD EPYC).", "the phases, bands and saddle relaxed again in PBEsol, in our DFT code, with steps from PET-MAD (96 atoms): 473 s on 8 vCPUs (AMD EPYC).", "PBEsol single points in our DFT code, with a search for lower electronic states (96 atoms): 59 s on 16 vCPUs (AMD EPYC).", "the phases, bands and saddle relaxed again in LDA, in our DFT code, with steps from PET-MAD (96 atoms): 503 s on 8 vCPUs (AMD EPYC).", "LDA single points in our DFT code, with a search for lower electronic states (96 atoms): 47 s on 16 vCPUs (AMD EPYC).", "HSE06 single points in our DFT code, with a search for lower electronic states (96 atoms): 55 s on one H200.", "r²SCAN+rVV10 single points in our DFT code, with a search for lower electronic states and Berry phases (96 atoms): 290 s on 16 vCPUs (AMD EPYC).", "r²SCAN single points in our DFT code, with a search for lower electronic states and Berry phases (96 atoms): 352 s on 16 vCPUs (AMD EPYC).", "PBEsol single points in our DFT code, with a search for lower electronic states and Berry phases (96 atoms): 92 s on 16 vCPUs (AMD EPYC).", "LDA single points in our DFT code, with a search for lower electronic states and Berry phases (96 atoms): 69 s on 16 vCPUs (AMD EPYC)."]}